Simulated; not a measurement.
{"formula": "Ag2GeTeS2", "space_group": "Imm2", "property": "doping limits", "method": {"name": "r²SCAN+rVV10 supercells of the charged native defects, at one k-point, corrected for their size, and set against HSE06's band edges", "program": "VASP 6.6.1, with our DFT code for the band edges and the permittivity, and pydefect 0.10.1 for the correction", "known_error": "Where two crystals' limits differed by 0.75 eV or more, the one with the lower value had reached the higher measured carrier density in 26 of 26 p-type pairs, mostly against three oxides, and 36 of 47 n-type ones, and in wide gaps the limits can be too hopeful by 0.7 eV or more."}, "notes": ["A limit is the Fermi level at which the first of these native defects costs nothing, and says nothing of whether a dopant dissolves or is shallow.", "The remaining notes are on the crystal's structure and ground state.", "r²SCAN+rVV10 puts Cu's and Ag's filled d levels too high, so such a compound's gap is typically 0.6 to 1.1 eV too narrow, and can close."], "structure": {"cell": {"a": 4.113, "b": 11.938, "c": 6.065}, "sites": [["Ag", "4d", 0, 0.3204, 0], ["Ge", "2a", 0, 0, 0.0779], ["Te", "2b", 0, 0.5, 0.3006], ["S", "4d", 0, 0.1577, 0.2643]], "relaxed_in": "r²SCAN+rVV10", "starting_structure": "a calculated one, made by putting other elements into a structure from the Materials Project or the Crystallography Open Database and relaxing it with the learned potential PET-OMat"}, "values": {"host_band_gap_eV": 0.98, "p_type_limit_above_valence_band_eV": -0.32, "n_type_limit_below_conduction_band_eV": -0.01, "growth_for_these_limits": "the best for each doping"}, "ground_state": {"method": "r²SCAN+rVV10", "program": "our DFT code", "energy_above_hull_meV_per_atom": 37, "magnetic_order": "none"}, "notes_on_the_results": {"notes": ["The limits are from vacancies of Ag, Ge, Te and S; interstitial Ag, Ge, Te and S; the antisites S on Ag, S on Ge, Te on Ag, Te on Ge, Ag on S, Ag on Te, Ge on Ag, Ge on S and Ge on Te. Net charges are in brackets, with any spin. With its electrons paired, each is taken at its usual charges, or, if it has none, at growing charges of both signs, up to one that is too great for it, and beyond 4 only as far as its ions' full charges lead. Unpaired electrons are tried where one of those states has a level for them. A listed state needn't be the defect's stable one anywhere in the gap, and at a high charge may include carriers that the host traps beside it. The supercell has 48 atoms, and its images lie 10.2 Å apart. There, at one mean-value k-point, away from Γ, VASP relaxed 63 defect structures with PBEsol, and then, with r²SCAN+rVV10, each defect's best at each charge that it held. A relaxation stops, often at its first step in the second functional, once it is predicted to gain under 4 meV more in the first or 8 meV in the second, and that gain is counted. One that runs out of steps may have up to 50 meV left. The size correction (after Kumagai and Oba) uses a static permittivity of 9.9 to 12.3 by axis, from our DFT code's perturbation theory with r²SCAN. That functional gives this crystal a direct gap of only 0.42 eV, so the permittivity is a rough one, from a coarse k-mesh that avoids the points of high symmetry.", "Aligned by the mean electrostatic potential, HSE06's valence-band top lies 0.39 eV below r²SCAN+rVV10's, and its conduction-band bottom 0.20 eV above r²SCAN+rVV10's, whose gap is 0.39 eV with the supercell's settings. These values leave out spin–orbit coupling, which hardly changes the ground state's gap. The chemical potentials are bounded by the crystal's competing phases, calculated in our DFT code with r²SCAN+rVV10 at 0 K. Any lower form of its own formula is ignored. These energies put the crystal 37 meV per atom above its competing phases of other formulas, so it is taken as level with them, which narrows the chemical potentials' range or fixes them.", "p-type limit: −0.32 eV, counted from the valence-band top into the gap, and so inside the band. Only with the Fermi level there would interstitial Ag (+) cost nothing. This is with chemical potentials, counted from the elements at 0 K, of −0.12 eV for Ag, −0.56 eV for Ge, 0.00 eV for Te and −0.32 eV for S, in equilibrium with elemental Te, solid Ag₂Te from the Materials Project, solid GeS₂ from the Materials Project and solid Ag₂GeS₃ from our own calculations.", "In that growth, with the Fermi level at the valence-band top, the formation energies, in the order in which the donors would pin it, are 0.32 eV for interstitial Ag (+), 1.34 eV for Ge on Ag (3+), 1.17 eV for Ge on Ag (2+, spin 1/2), 1.45 eV for interstitial Ge (2+), 2.54 eV for Te on Ag (3+), 1.80 eV for Te on Ag (2+, spin 1/2), 0.93 eV for Ge on Ag (+), 2.13 eV for the Te vacancy (2+), 1.18 eV for Ag on S (+), 1.25 eV for Te on Ag (+), 1.37 eV for Te on Ge (+, spin 1/2), 1.73 eV for S on Ag (+), 2.01 eV for S on Ge (+, spin 1/2), 2.24 eV for the Te vacancy (+, spin 1/2), 2.27 eV for interstitial Ge (+, spin 1/2) and 2.48 eV for Ag on Te (+). Where a defect costs more at a greater charge, by these energies it never takes that charge with the Fermi level in the gap. Interstitial Ag (+) has 3 Ag at 2.74 to 2.77 Å, 3 S at 2.81 Å, 2 Te at 2.96 Å and 1 Ge at 3.10 Å.", "n-type limit: −0.01 eV, counted from the conduction-band bottom into the gap, and so inside the band. Only with the Fermi level there would the Ag vacancy (−) cost nothing. By HSE06's edges that is too near the edge to tell whether n-type doping is hindered. This is with chemical potentials, counted from the elements at 0 K, of 0.00 eV for Ag, −0.07 eV for Ge, −0.24 eV for Te and −0.56 eV for S, in equilibrium with elemental Ag, solid Ag₂Te from the Materials Project, solid GeS₂ from the Materials Project and solid Ag₂GeS₃ from our own calculations.", "In that growth, with the Fermi level at the conduction-band bottom, the formation energies, in the order in which the acceptors would pin it, are 0.01 eV for the Ag vacancy (−), 0.71 eV for Ge on Te (2−), 1.83 eV for Ag on Te (3−), 1.36 eV for the Te vacancy (2−), 2.15 eV for the S vacancy (3−, spin 1/2), 0.75 eV for Ge on Te (−, spin 1/2), 1.80 eV for Ag on Te (2−, spin 1/2), 3.64 eV for the Ge vacancy (4−), 2.93 eV for the Ge vacancy (3−, spin 1/2), 1.02 eV for Ag on Te (−), 2.31 eV for Ge on S (2−), 2.63 eV for interstitial S (2−), 1.39 eV for the Te vacancy (−, spin 1/2), 1.87 eV for Ge on S (−, spin 1/2), 2.19 eV for Ag on S (−) and 2.66 eV for interstitial S (−, spin 1/2). Where a defect costs more at a greater charge, by these energies it never takes that charge with the Fermi level in the gap. For the S vacancy (2−), interstitial Te (2−), a lower form of Ag on S (−), Ag on S (3−) and Ag on S (4−) there is only a rough estimate from PBEsol, by which each would pin the Fermi level later. Around the Ag vacancy (−), its 3 nearest S (at first 2.52 Å away) move about 0.2 Å inwards, and its nearest Te (at first 2.81 Å away) moves about 0.3 Å inwards.", "The S vacancy (2+), the S vacancy (+), interstitial Ge (4+), interstitial Ge (3+), S on Ag (3+), S on Ag (2+), S on Ge (2+), Te on Ge (2+), Ag on S (3+), Ag on S (2+), Ag on Te (3+) and Ag on Te (2+) are left out, since each doesn't hold that charge here, and takes electrons from the valence band or from distant atoms. The S vacancy (−) and Ag on S (2−) are left out, since each doesn't hold that charge here, and gives electrons to the conduction band or to distant atoms. Whether a defect holds a charge was tested only in PBEsol or r²SCAN, so a state that is left out might be held with the Fermi level between r²SCAN's band edge and HSE06's. Both limits lie beyond r²SCAN's own band edges, so such a state could pin the Fermi level sooner. A hole or an electron in a wide orbital that is made of a band's own states is taken to move with that band's edge from r²SCAN to HSE06. The formation energies above include that change, which is 0.78 eV for Te on Ag (3+), 0.39 eV for Te on Ag (2+, spin 1/2) and 0.78 eV for Ag on Te (+)."]}, "run_times": {"this_property": ["Our DFT code, r²SCAN single point, 2 runs (6 atoms): 9 s (64 k-points) and 15 s (240 k-points) on 4 vCPUs (AMD EPYC).", "Our DFT code, r²SCAN single point with band energies, 2 runs (6 atoms, 144 k-points): 9 s (bands at 4 k-points) and 29 s (bands at 162 k-points) on 4 vCPUs (AMD EPYC).", "Our DFT code, HSE06 single point with band energies (6 atoms, 135 k-points, bands at 1 k-point): 70 s on 16 vCPUs (AMD EPYC).", "Our DFT code, HSE06 single point (6 atoms, 135 k-points): 60 s on 16 vCPUs (AMD EPYC).", "Our DFT code, r²SCAN single point with band energies (6 atoms, 135 k-points, bands at 4 k-points): 11 s on 4 vCPUs (Intel Xeon 6975P-C).", "Our DFT code, r²SCAN DFPT permittivity and Born charges with their ground state (6 atoms, 48 k-points): 1.7 min on 4 vCPUs (AMD EPYC).", "Our DFT code, r²SCAN DFPT Γ-point phonons with their ground state (6 atoms, 48 k-points): 5.9 min on 4 vCPUs (AMD EPYC 9R45).", "pydefect, finite-size charge corrections, 97 runs: 2 to 3 s each on 4 vCPUs, summing to 3.5 min.", "Its runs, timed or not, include those on the perfect crystal, and any on an element, but not those behind its hull of competing phases."]}}